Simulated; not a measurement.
{"formula": "Mn2PtS6", "space_group": "C2/m", "property": "magnetic ordering temperature, exchange couplings and magnons", "method": {"name": "r²SCAN+rVV10 fit to collinear orders' energies, with a classical Monte Carlo", "program": "The DFT code and UppASD 6.0.2", "known_error": "On insulators in our tests, it came within a quarter of the measured ordering temperature for 8 of 17, and was mostly too high."}, "notes": ["These values belong to the calculated collinear order, which may well not be the real one, and another order would have others.", "The couplings are from the energies of collinear orders, with the relaxed crystal held. 19 runs were made, in cells of up to 18 atoms. The k-meshes have 54 to 120 points.", "The Curie–Weiss temperature is much rougher than an ordering temperature, and can have the wrong sign where couplings compete.", "A coupling's neighbours are the number of such pairs that an atom of its first site has, on average.", "With the same couplings, quantum spins S would have mean-field and Curie–Weiss temperatures (S + 1)/S times as large as these classical ones.", "For Cr, Mn, Fe and Ni, r²SCAN's couplings are about 1.2 to 2.2 times too strong (judging by Alaei et al., arXiv:2504.15764). Classical spins order too low, which partly hides that in the temperature.", "The values leave out spin–orbit coupling.", "The remaining notes are on the crystal's structure and ground state.", "Without a U, the gap in r²SCAN+rVV10 of a compound with moments on an open d shell can be several times too narrow.", "r²SCAN+rVV10 can choose the wrong magnetic order, or give one to a crystal that really has none."], "caution": "Some of these results are doubtful; see the notes after them.", "structure": {"cell": {"a": 15.04, "b": 3.42, "c": 6.907, "beta": 104.62}, "sites": [["Mn", "4i", 0.3313, 0, 0.6645], ["Pt", "2a", 0, 0, 0], ["S", "4i", 0.1639, 0, 0.0993], ["S", "4i", 0.1709, 0, 0.5698], ["S", "4i", 0.4925, 0, 0.7578]], "relaxed_in": "r²SCAN+rVV10", "starting_structure": "a calculated one from the Alexandria database"}, "values": {"neel_temperature_K": null, "mean_field_temperature_K": null, "curie_weiss_temperature_K": 96, "model_keeps_the_order": null, "magnon_bandwidth_meV": null, "mean_spins_with_what_they_induce_μB": {"Mn": 3.0}, "chief_couplings": [{"pair": "Mn–Mn", "distance_Å": 3.36, "neighbours": 2, "spins": "parallel", "J_meV": 7.1}, {"pair": "Mn–Mn", "distance_Å": 3.42, "neighbours": 2, "spins": "parallel", "J_meV": 11.7}, {"pair": "Mn–Mn", "distance_Å": 5.95, "neighbours": 1, "spins": "opposed", "J_meV": -1.4}, {"pair": "Mn–Mn", "distance_Å": 6.86, "neighbours": 2, "spins": "opposed", "J_meV": -4.9}, {"pair": "Mn–Mn", "distance_Å": 6.96, "neighbours": 2, "spins": "parallel", "J_meV": -0.8}]}, "ground_state": {"method": "r²SCAN+rVV10", "program": "dft", "energy_above_hull_meV_per_atom": 20, "magnetic_order": "antiferromagnetic"}, "notes_on_the_results": {"notes": ["They are fitted to E = −Σ J e·e over pairs of unit vectors, so a positive J favours parallel spins. There are 8 couplings, out to 7.0 Å, which take in those of longer bonds. Of the couplings, 3 are too small to tell from none, and taken as none. The fit has no separate term for 2 bonds within that reach. The fit misses the energies by 0.88 meV per spin, where those energies span 43 meV per spin. With only 7 of the couplings it misses by 1.3, so the others may be standing in for something else, and the results are rough.", "All of one atom's couplings add up to: Mn +47.3 meV. In such a sum each counts as positive where it favours this order. In the model, parallel spins lie 11 meV per spin above this order, with the structure held.", "Cooled in UppASD, the model ends in another collinear order, 1.7 meV per spin below this order. That gain is 6.5% of the cooled state's energy. In that state the Mn–Mn pairs at 6.96 Å that are parallel in this order have a mean cosine of −1.00. The gain is under twice what the fit misses its own energies by, so it doesn't show which state is really lower.", "In a classical Monte Carlo (UppASD) the cooled state orders at 124 K, against 196 K in mean field. Since that state isn't the collinear order that was calculated, neither of its temperatures is given as a value. In one direction its order has next to no stiffness, since its layers or chains are hardly coupled or since couplings cancel, and a lone layer or chain of such spins never quite orders. So the Monte Carlo's figure is only an estimate: the temperature at which the order spreads across the finite sample that was simulated, or across one of its layers. Whether and where the real crystal orders would depend on its anisotropy and on quantum fluctuations, which are left out."]}, "run_times": {"this_property": ["r²SCAN+rVV10 single point, 17 runs (18 atoms, spin-polarised): from 10 s to 33 s (both of those: 60 k-points) on 16 vCPUs (AMD EPYC), summing to 4.3 min.", "r²SCAN+rVV10 single point, 2 runs (9 atoms, 120 k-points, spin-polarised): 18 to 27 s each on 4 vCPUs (AMD EPYC).", "UppASD, classical Heisenberg Monte Carlo temperature scan with the model's ground state (4 spins and 18 couplings per cell, supercells of some thousands of spins): 17 s on 16 vCPUs (Intel Xeon).", "Together these used 77 vCPU-minutes."]}}